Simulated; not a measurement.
{"formula": "Co8Si", "space_group": "I4/mmm", "property": "orbital make-up of the electronic states", "method": {"name": "r²SCAN, with Löwdin's projections of the states", "program": "our DFT code", "known_error": "In our tests on 61 crystals, our DFT code and VASP agreed within 0.05 eV on a centre and 1 point on a share nine times in ten, but another choice of orbitals often changes a share by 10 to 60% of itself, and typically moves a centre by 0.1 eV, or by 0.3 for an early metal's d and 0.7 for a metal's p."}, "notes": ["Our DFT code projects the states on free atoms' orbitals, made orthogonal by Löwdin's method, and our own script averages over energy, so counts and shares are approximate.", "A shell's centre is the mean energy of the middle 80% of its filled states, over all its element's atoms, and its marks are the means around their 10% and 90% points. Its count includes its share of the bonds, so a formally empty shell has one too.", "Energies are from the Fermi level, and states are counted down to −12 eV, or −17 for Si 3p. A shell may have gaps between its marks, so its centre is a mean and needn't be a level. Weight in a distant band can pull a mark far out, and the centre too.", "Densities of states are of both spins, and are converged to about 5%, except beside narrow peaks and in dips. Those at the Fermi level are averaged over about 0.1 eV, so beside a steep edge they take in its tail.", "The rest of the states lies in shells that aren't named, such as most elements' outer s, or in no orbital, as between the atoms. Most metals' empty p shells aren't projected on, so their neighbours' counts and shares take in part of that weight.", "The remaining notes are on the crystal's structure and ground state.", "r²SCAN puts the magnetic metals Cr, Fe and Co too low in energy beside many of their compounds, so one that has been made can seem unstable, most of all where that element is among its competing phases.", "r²SCAN can give a metal moments that are too large, or that the real one lacks, and can choose the wrong order."], "values": {"filled_shells": {"Co 3d": {"electrons_per_atom": 7.8, "centre_eV": -2.95, "lower_mark_eV": -5.1, "upper_mark_eV": -1.0}, "Si 3p": {"electrons_per_atom": 3.3, "centre_eV": -5.1, "lower_mark_eV": -7.6, "upper_mark_eV": -1.6}}, "states_at_the_fermi_level_per_eV_per_atom": 0.65, "mean_states_per_eV_per_atom_in_ranges_from_the_fermi_level": {"−1.5 to 0 eV": 0.94, "−0.3 to 0 eV": 0.63, "0 to 0.3 eV": 0.8, "0 to 1.5 eV": 1.06}, "shares_at_the_fermi_level_percent": {"Co 3d": 84, "Si 3p": 5, "the rest": 11}, "states_at_the_fermi_level_per_eV_per_atom_of_its_element": {"Co 3d": 0.62, "Si 3p": 0.27}}, "structure": {"cell": {"a": 7.429, "c": 3.535}, "sites": [["Co", "8h", 0.3322, 0.3322, 0], ["Co", "8i", 0.336, 0, 0], ["Si", "2a", 0, 0, 0]], "relaxed_in": "r²SCAN", "starting_structure": "a calculated one from the Alexandria database"}, "ground_state": {"method": "r²SCAN", "program": "our DFT code", "energy_above_hull_meV_per_atom": 55, "magnetic_order": "ferromagnetic"}, "notes_on_the_results": {"notes": ["Within 1.5 eV of the Fermi level the density of states, per eV and atom and averaged over about 0.1 eV, is highest (1.42) at the lower end of that range. Within 1.5 eV of the Fermi level it is lowest (0.62) at −0.15 eV."]}, "run_times": {"this_property": ["Our DFT code, r²SCAN single point with density of states (9 atoms, 11×11×11 k-mesh, 21×21×21 k-mesh for the density of states, spin-polarised): 73 s on 16 vCPUs (AMD EPYC)."]}}